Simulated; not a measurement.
{"material": "amorphous SiO₂/largely crystalline HfO₂ with an oxide layer of 75% Ge and 25% Pr", "family": "dipole layers between amorphous silica and largely crystalline hafnia", "design": {"dopant": "Ge", "codopant": "Pr", "share": 25}, "added_cations_1e14_per_cm2": {"Ge": 5.44, "Pr": 1.81}, "method": "Learned potentials made this structure. NEP89 quenched the two films, and PET-MAD relaxed them, and then, with every mass set to 25 u, melted the middle of the stack at 5000 K, held it at 3200 K for 4.5 ps, cooled it to 1400 K in 9 ps and then to 100 K, and relaxed it. r²SCAN in our DFT code at 500 eV (PAW, Γ point, dipole correction) then relaxed it for up to 12 steps, towards 0.12 eV/Å. Atoms tagged 0 stayed where the potentials put them, and those tagged 2 moved as one body. The undoped stacks' and crystalline oxides' values were calculated beforehand in our DFT code, with the same PAW files. A threshold shift is the vacuum step of a blank, which is the same stack with a layer of HfO₂, less this stack's. The learned potential is poor for open 4f shells, so it melted La in place of Pr, and only the DFT relaxation tells the two apart. There Pr is trivalent, with its 4f electrons held in the core, so their levels are left out of the gap.", "check_against_measurements": "This method missed its check: for six elements, differences between mean shifts were 0.32 V off, where 0.25 was allowed and predicting no change gives 0.44. That supports a large change's direction, and not its size. The other quantities are unchecked. No measured shift was compared for Ge. No measured shift was compared for Pr.", "limits": "There is no silicon channel, gate metal or fixed charge, and the layer was put at the interface by hand. The potentials have no explicit long-range electrostatics. PET-MAD's energies favour large dipoles more than r²SCAN's do, so it probably exaggerates differences between layers. The slab's free faces can set its gap. The melt's height is fixed by an assumed volume for each oxide, which the added thickness mostly repeats.", "note": "This is one small glass. Its step scatters from glass to glass by 0.6 to 1.2 V, depending on the layer, so only the mean of many is a prediction. A state's shares are as our DFT code divides it among the atoms, and another division would give other shares.", "caution": "Some of these results are doubtful; see the notes after them.", "zero_of_the_shifts": "The blank only adds HfO₂ to HfO₂, which should shift nothing, yet its vacuum step lies 0.26 ± 0.05 V from that of the stack with no layer, for an unknown cause. So the zero of these shifts is unsure by about that much, and those from the blank were mostly more negative than the measured ones. This layer's mean shift is negative from the blank and positive from the stack with no layer, so the calculation doesn't show which way it moves a threshold.", "threshold_shift_of_all_cells_V": {"mean": -0.194, "standard_error": 0.071, "cells": 126, "mean_from_the_stack_with_no_layer": 0.079}, "r2SCAN": {"vacuum_step_hafnia_less_silica_eV": -1.334, "slab_gap_eV": 4.045, "highest_filled_state_shares": {"O": 0.95, "Si": 0.02, "Hf": 0.02, "Ge": 0.0, "Pr": 0.01}, "lowest_empty_state_shares": {"O": 0.54, "Si": 0.0, "Hf": 0.22, "Ge": 0.22, "Pr": 0.01}, "threshold_shift_V": 0.45, "largest_force_left_eV_per_angstrom": 0.071, "dopants": {"Ge": {"effective_coordination_number": 3.95, "oxygen_bond_angstrom": 1.752, "share_of_its_oxygens_on_Si": 0.2, "share_of_its_oxygens_on_Hf": 0.55}, "Pr": {"effective_coordination_number": 4.8, "oxygen_bond_angstrom": 2.379, "share_of_its_oxygens_on_Si": 0.36, "share_of_its_oxygens_on_Hf": 0.45}}, "Si_O_Si_bridges": 45, "oxygens_on_one_Si": 6, "O_O_bonds": 0}, "structure_from_the_learned_potentials": {"cell_angstrom": [10.5, 10.5, 29.0], "elements": "O Si O O O O Si O O O Si O O Si O O Si Si Si O O Si O O O Si Si O Si O O O Si O O Si Si O O Si O Si O Si O O O O Si Si O O Si O O Si O O Si O O O O O O O Si O O O Si O O O Hf O O O O O Hf O O Hf O O Hf O O O Hf O O O Hf O O O Hf O Hf O O O O O O O O O O O Hf O O Hf Hf Hf O O Hf O O Hf Hf Hf Hf Hf Hf Hf O O O Hf Hf Hf O O O O O O Hf O O O O O Ge Ge Ge O O Ge O O Ge O O Ge O Pr O O O O Pr", "tags": "01001000101100110111010010110011010010011000100000010010000101110110111111221222111211221221211221211122211212222211212222212122211111112111121211111111111111111111111", "positions_angstrom": [[7.891, 5.193, 6.276], [9.318, 1.877, 10.501], [6.822, 0.282, 8.006], [1.609, 0.13, 7.956], [1.9, 1.641, 10.225], [0.536, 1.276, 5.835], [8.693, 3.921, 6.94], [8.406, 7.182, 7.977], [3.362, 8.82, 12.26], [0.491, 7.145, 7.87], [8.856, 4.686, 10.041], [7.842, 1.795, 9.797], [2.058, 3.404, 5.326], [9.74, 7.282, 8.916], [9.793, 6.043, 10.002], [7.057, 9.415, 10.123], [4.563, 2.6, 8.215], [2.483, 7.66, 11.551], [3.685, 4.916, 12.463], [7.349, 5.052, 10.466], [5.439, 8.671, 7.709], [9.909, 7.762, 11.535], [3.94, 5.146, 5.187], [1.858, 6.798, 5.597], [5.141, 5.141, 11.819], [4.308, 0.776, 5.886], [6.092, 5.988, 10.828], [0.949, 8.122, 11.883], [6.03, 9.64, 8.86], [7.02, 7.79, 5.803], [6.463, 9.594, 12.833], [3.676, 0.961, 12.026], [7.302, 1.797, 8.272], [9.798, 8.434, 10.0], [4.41, 7.724, 5.442], [0.564, 7.515, 6.273], [7.205, 8.805, 11.633], [9.622, 7.086, 5.645], [4.414, 2.258, 5.137], [3.208, 2.151, 11.026], [8.777, 8.804, 12.158], [1.221, 1.483, 8.759], [6.127, 2.892, 8.312], [3.434, 6.524, 5.923], [3.831, 4.815, 14.116], [3.928, 3.719, 7.26], [5.436, 10.142, 5.529], [4.317, 1.161, 7.478], [8.194, 6.815, 6.397], [3.628, 3.622, 5.671], [8.135, 2.38, 6.988], [2.738, 6.194, 12.199], [0.884, 2.815, 6.255], [3.536, 6.479, 7.533], [10.168, 1.452, 9.157], [1.424, 10.497, 6.334], [8.848, 4.271, 8.501], [2.868, 0.084, 5.598], [5.616, 8.594, 6.092], [9.522, 3.486, 10.866], [0.703, 9.109, 6.016], [6.692, 7.281, 11.584], [3.054, 3.521, 11.909], [4.574, 9.09, 9.614], [10.112, 3.799, 6.167], [4.174, 2.519, 9.777], [4.074, 7.49, 8.979], [1.507, 2.741, 7.772], [5.237, 6.472, 9.533], [9.589, 6.428, 12.439], [3.239, 10.257, 13.058], [2.746, 7.429, 9.954], [8.457, 5.693, 18.354], [6.542, 0.883, 20.198], [10.095, 0.623, 22.333], [8.347, 10.007, 22.046], [3.126, 2.275, 15.414], [6.595, 9.685, 23.858], [8.346, 7.283, 21.854], [8.343, 2.033, 21.847], [10.335, 4.854, 18.54], [1.532, 8.963, 18.143], [6.58, 6.199, 20.1], [4.844, 8.537, 23.435], [10.117, 6.157, 20.238], [8.634, 8.283, 17.641], [1.344, 8.539, 23.439], [1.343, 4.76, 22.049], [5.176, 4.456, 16.864], [4.844, 10.008, 22.044], [8.344, 3.284, 23.433], [3.258, 2.493, 18.235], [8.345, 4.758, 22.047], [4.916, 4.001, 19.495], [1.368, 7.687, 16.433], [3.096, 1.992, 23.803], [3.099, 7.243, 23.811], [7.251, 3.152, 18.732], [6.594, 5.872, 22.338], [3.049, 1.068, 20.262], [10.206, 9.91, 18.054], [1.138, 6.456, 18.083], [4.842, 4.76, 22.048], [6.591, 7.244, 23.806], [6.593, 1.992, 23.801], [1.628, 4.056, 19.253], [9.627, 1.864, 14.948], [4.84, 7.284, 21.851], [5.158, 0.524, 18.071], [4.842, 2.033, 21.847], [10.091, 1.991, 23.806], [1.344, 10.008, 22.046], [3.094, 0.623, 22.332], [1.341, 7.286, 21.857], [10.17, 0.781, 20.16], [8.45, 1.959, 19.746], [8.346, 8.536, 23.437], [4.596, 6.256, 15.923], [3.093, 9.685, 23.859], [1.341, 2.036, 21.849], [4.843, 3.284, 23.433], [10.096, 9.683, 23.862], [10.092, 7.241, 23.815], [1.457, 7.668, 19.764], [10.094, 5.874, 22.341], [1.332, 2.065, 19.595], [1.342, 3.286, 23.435], [6.596, 0.621, 22.331], [3.093, 5.874, 22.34], [8.448, 7.292, 19.621], [3.074, 6.092, 20.166], [0.905, 1.072, 17.892], [6.497, 8.662, 19.311], [6.474, 4.931, 18.31], [3.337, 4.669, 18.408], [4.708, 1.996, 19.59], [6.593, 4.432, 23.861], [8.934, 4.693, 14.541], [6.66, 9.293, 15.774], [9.915, 3.246, 19.677], [2.737, 5.073, 16.42], [10.094, 4.432, 23.863], [4.698, 7.501, 19.806], [3.092, 4.432, 23.863], [3.259, 7.825, 16.051], [5.351, 7.301, 14.344], [6.566, 6.564, 16.704], [8.226, 0.387, 18.299], [10.086, 3.49, 15.162], [6.609, 10.29, 18.708], [7.632, 7.865, 16.254], [0.187, 9.379, 16.114], [1.836, 10.495, 13.775], [5.672, 8.994, 14.295], [10.042, 8.628, 19.7], [0.549, 6.669, 14.949], [9.548, 6.28, 14.185], [4.471, 6.476, 18.101], [9.575, 1.022, 11.8], [2.631, 3.876, 15.109], [1.094, 3.877, 14.294], [10.046, 0.019, 13.784], [3.208, 8.679, 20.005], [4.313, 10.122, 14.342], [10.346, 3.935, 16.826], [8.482, 7.58, 14.753], [2.963, 0.522, 16.652]]}, "structure_after_r2SCAN": {"cell_angstrom": [10.5, 10.5, 29.0], "elements": "O Si O O O O Si O O O Si O O Si O O Si Si Si O O Si O O O Si Si O Si O O O Si O O Si Si O O Si O Si O Si O O O O Si Si O O Si O O Si O O Si O O O O O O O Si O O O Si O O O Hf O O O O O Hf O O Hf O O Hf O O O Hf O O O Hf O O O Hf O Hf O O O O O O O O O O O Hf O O Hf Hf Hf O O Hf O O Hf Hf Hf Hf Hf Hf Hf O O O Hf Hf Hf O O O O O O Hf O O O O O Ge Ge Ge O O Ge O O Ge O O Ge O Pr O O O O Pr", "tags": "01001000101100110111010010110011010010011000100000010010000101110110111111221222111211221221211221211122211212222211212222212122211111112111121211111111111111111111111", "positions_angstrom": [[7.891, 5.193, 6.276], [9.323, 1.931, 10.453], [6.822, 0.282, 8.006], [1.609, 0.13, 7.956], [1.873, 1.678, 10.22], [0.536, 1.276, 5.835], [8.693, 3.921, 6.94], [8.406, 7.182, 7.977], [3.278, 9.09, 12.176], [0.491, 7.145, 7.87], [8.862, 4.741, 10.022], [7.835, 1.81, 9.795], [2.058, 3.404, 5.326], [9.74, 7.282, 8.916], [9.868, 6.014, 9.916], [7.054, 9.446, 10.115], [4.563, 2.6, 8.215], [2.439, 7.897, 11.47], [3.597, 5.103, 12.327], [7.361, 5.164, 10.445], [5.439, 8.671, 7.709], [9.865, 8.01, 11.522], [3.94, 5.146, 5.187], [1.858, 6.798, 5.597], [5.105, 5.251, 11.79], [4.308, 0.776, 5.886], [6.099, 6.084, 10.825], [0.905, 8.35, 11.838], [6.03, 9.64, 8.86], [7.02, 7.79, 5.803], [6.349, 9.718, 12.776], [3.56, 1.233, 12.12], [7.302, 1.797, 8.272], [9.701, 8.476, 9.957], [4.41, 7.724, 5.442], [0.564, 7.515, 6.273], [7.149, 8.901, 11.642], [9.622, 7.086, 5.645], [4.414, 2.258, 5.137], [3.136, 2.312, 10.994], [8.724, 9.013, 12.165], [1.221, 1.483, 8.759], [6.127, 2.892, 8.312], [3.434, 6.524, 5.923], [3.63, 4.927, 13.968], [3.928, 3.719, 7.26], [5.436, 10.142, 5.529], [4.317, 1.161, 7.478], [8.194, 6.815, 6.397], [3.628, 3.622, 5.671], [8.135, 2.38, 6.988], [2.725, 6.442, 12.12], [0.884, 2.815, 6.255], [3.536, 6.479, 7.533], [10.155, 1.495, 9.104], [1.424, 10.497, 6.334], [8.848, 4.271, 8.501], [2.868, 0.084, 5.598], [5.616, 8.594, 6.092], [9.486, 3.527, 10.864], [0.703, 9.109, 6.016], [6.695, 7.361, 11.62], [2.918, 3.765, 11.7], [4.578, 9.173, 9.599], [10.112, 3.799, 6.167], [4.16, 2.55, 9.769], [4.066, 7.567, 8.95], [1.507, 2.741, 7.772], [5.231, 6.579, 9.543], [9.491, 6.616, 12.257], [3.124, 10.47, 13.055], [2.7, 7.617, 9.879], [8.155, 5.701, 18.114], [6.232, 0.895, 19.902], [9.79, 0.693, 22.045], [8.042, 10.077, 21.758], [2.91, 2.394, 15.153], [6.29, 9.755, 23.57], [8.041, 7.354, 21.566], [8.037, 2.104, 21.558], [10.053, 4.916, 18.266], [1.251, 9.04, 17.883], [6.277, 6.268, 19.823], [4.539, 8.608, 23.147], [9.823, 6.204, 19.962], [8.423, 8.266, 17.424], [1.038, 8.609, 23.151], [1.038, 4.831, 21.76], [4.841, 4.521, 16.643], [4.539, 10.078, 21.755], [8.039, 3.355, 23.144], [2.963, 2.566, 17.972], [8.04, 4.829, 21.758], [4.602, 4.081, 19.256], [1.098, 7.756, 16.201], [2.79, 2.062, 23.514], [2.794, 7.314, 23.523], [6.878, 3.144, 18.478], [6.289, 5.942, 22.049], [2.761, 1.134, 19.975], [9.928, 9.97, 17.828], [0.866, 6.521, 17.838], [4.537, 4.83, 21.759], [6.286, 7.314, 23.518], [6.288, 2.063, 23.512], [1.325, 4.112, 18.991], [9.297, 1.973, 14.783], [4.535, 7.355, 21.563], [4.848, 0.606, 17.764], [4.537, 2.104, 21.558], [9.786, 2.061, 23.517], [1.038, 10.079, 21.758], [2.789, 0.693, 22.043], [1.036, 7.357, 21.568], [9.871, 0.822, 19.857], [8.144, 1.986, 19.452], [8.04, 8.607, 23.149], [4.312, 6.344, 15.686], [2.788, 9.755, 23.571], [1.036, 2.106, 21.561], [4.538, 3.355, 23.144], [9.791, 9.754, 23.574], [9.786, 7.312, 23.526], [1.181, 7.74, 19.5], [9.788, 5.945, 22.052], [1.045, 2.126, 19.304], [1.037, 3.357, 23.146], [6.291, 0.692, 22.043], [2.788, 5.945, 22.051], [8.166, 7.326, 19.354], [2.775, 6.167, 19.895], [0.632, 1.131, 17.607], [6.192, 8.723, 18.977], [6.17, 4.958, 18.061], [3.032, 4.747, 18.145], [4.428, 2.079, 19.308], [6.288, 4.503, 23.572], [8.66, 4.751, 14.193], [6.449, 9.344, 15.707], [9.599, 3.27, 19.322], [2.41, 5.174, 16.176], [9.788, 4.502, 23.574], [4.415, 7.579, 19.52], [2.787, 4.503, 23.574], [2.976, 7.921, 15.788], [5.108, 7.444, 14.162], [6.287, 6.588, 16.492], [7.93, 0.428, 17.993], [9.812, 3.588, 14.874], [6.298, 10.351, 18.37], [7.386, 7.866, 16.073], [-0.123, 9.428, 15.874], [1.744, 10.613, 13.85], [5.5, 9.117, 14.199], [9.767, 8.682, 19.465], [0.253, 6.709, 14.772], [9.276, 6.357, 13.969], [4.137, 6.567, 17.826], [9.654, 1.059, 11.711], [2.364, 3.966, 14.876], [0.843, 3.927, 14.021], [9.944, 0.14, 13.736], [2.927, 8.751, 19.73], [4.212, 10.307, 14.31], [10.066, 4.082, 16.517], [8.151, 7.592, 14.532], [2.698, 0.612, 16.408]]}, "notes_on_the_results": {"known_limit": "Where our DFT code holds a lanthanide's 4f shell in the core, it uses pslibrary's PAW files with an added f projector. That projector was set by agreement with VASP, so a repeat in VASP isn't wholly independent. "}, "run_times": ["melt and quench of 2 cells with the learned potential PET-MAD, 64 runs (167 atoms): 2,354 to 7,652 s each on 4 vCPUs (AMD EPYC, Intel Xeon).", "r²SCAN relaxation in our DFT code, 128 runs (167 atoms): 115 to 1,089 s each on 16 vCPUs (AMD EPYC, Intel Xeon).", "HSE06 single point in our DFT code, 4 runs (167 atoms): 449 to 905 s each on 16 vCPUs (AMD EPYC, Intel Xeon)."]}